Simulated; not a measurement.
{"formula": "Ce2HfVN5", "space_group": "Cmc2_1", "property": "magnetic ground state among collinear orders", "method": {"name": "r²SCAN", "program": "dft", "known_error": "On compounds of Ce, Yb and the actinides in our tests, it told rightly whether a magnet has a net moment or is an antiferromagnet in 29 of 41, and gave moments to 30 of 43 that have no magnetic order. Its competing phases and elements may have used any of our builds. Put on one zero, their energies agreed within 0.13 meV per atom in nine of ten, but about one magnetic run in fifty ended in another state."}, "notes": ["The moments are spins alone, and a site's is that within a sphere whose radius is about 0.4 of its atom's shortest bond.", "A label such as Ce1 counts that element's sites, in the structure's order.", "The values with spin–orbit coupling rest on a further run, with no atom moved and the spins started along c. All the others leave it out.", "The polarisation is averaged over about 0.1 eV.", "Moments that are too large can reverse the polarisation's sign, as they do in iron.", "r²SCAN leaves the 4f electron of trivalent Ce at the Fermi level, which can make an insulator a metal. A partly filled 4f shell has several states in r²SCAN, and a calculation can end in one that is up to 0.1 eV per atom above the lowest.", "In our tests r²SCAN made most magnetic metals' net moments too large, a few by over half. A weak moment can be several times too large, and even a large one may not be real.", "The moment on Ce is the spin alone, without the orbital moment, which opposes the spin and is usually larger."], "caution": "Some of these results are doubtful; see the notes after them.", "values": {"magnetic_order": "ferromagnetic", "kind_of_order_is_decided_in_this_method": true, "net_moment_μB_per_formula_unit": 1.77, "magnetisation_T": 0.18, "site_moments_μB": {"Ce1": 0.58, "Ce2": 0.42, "V": 0.52, "N1": -0.07, "N2": -0.03, "N4": -0.04, "N5": -0.06}, "spin_polarisation_at_fermi_level_percent": 85, "with_spin_orbit": {"sizes_of_spin_moments_μB": {"Ce": {"from": 0.39, "to": 0.55}, "V": 0.52}, "net_spin_moment_μB_per_formula_unit": 1.72}, "without_it_on_the_same_k_points": {"sizes_of_spin_moments_μB": {"Ce": {"from": 0.41, "to": 0.58}, "V": 0.52}, "net_spin_moment_μB_per_formula_unit": 1.76}, "list_of_orders": [{"order": "parallel spins", "energy_meV_per_magnetic_atom": 0}, {"order": "spins opposed in none of the V–V pairs at 5.19 Å, all at 6.89 Å, none of the Ce1–Ce1 pairs at 3.34 Å and none of the Ce1–Ce2 pairs at 3.58 Å", "energy_meV_per_magnetic_atom": 4.8}, {"order": "spins opposed in all of the V–V pairs at 5.19 Å, none at 6.89 Å, none of the Ce1–Ce1 pairs at 3.34 Å and none of the Ce1–Ce2 pairs at 3.58 Å", "energy_meV_per_magnetic_atom": 11.1}]}, "structure": {"cell": {"a": 3.341, "b": 13.362, "c": 10.349}, "sites": [["Ce", "4a", 0, 0.1108, 0], ["Ce", "4a", 0, 0.1435, 0.392], ["Hf", "4a", 0, 0.21, 0.6831], ["V", "4a", 0, 0.4828, 0.2282], ["N", "4a", 0, 0.0442, 0.6505], ["N", "4a", 0, 0.2837, 0.0347], ["N", "4a", 0, 0.3152, 0.3131], ["N", "4a", 0, 0.3702, 0.6891], ["N", "4a", 0, 0.4909, 0.899]], "relaxed_in": "r²SCAN", "starting_structure": "a calculated one from the Alexandria database"}, "ground_state": {"method": "r²SCAN", "program": "dft", "energy_above_hull_meV_per_atom": 58}, "notes_on_the_results": {"notes": ["By their coarse meshes of k-points, the list's energies can be several meV off.", "This is the lowest state found from 24 collinear starts. The list's distances and energies, per Ce or V atom, are from rougher runs with fewer k-points, on the structure relaxed from parallel spins. With the full k-points, and relaxed only where that promised a gain, the best other state lies 4.3 meV per Ce or V atom higher. The list leaves out further states, from +13.1 up."]}}